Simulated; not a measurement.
{"formula": "GaCrSe3", "space_group": "Pnma", "property": "shifts of the vibrations at Γ with pressure", "method": {"name": "harmonic modes at Γ, from force constants by displacements in r²SCAN, in cells with 2% less and more volume, with the shape and atoms relaxed, in the same magnetic order", "program": "The DFT code, with our own scripts for the modes and their slopes", "known_error": "We haven't tested a magnet's slopes against measurement, but in 14 insulators without moments, half of 62 measured slopes, all under 10 cm⁻¹ per GPa, were met within 0.4."}, "notes": ["A Grüneisen parameter is −d ln ν/d ln V, and a slope is that times the frequency over the bulk modulus, both at zero pressure and 0 K.", "Under 50 cm⁻¹ neither a Grüneisen parameter nor a slope counts as a value, since a small error in the forces can change them much.", "In our tests, two codes' Grüneisen parameters differed by up to 0.15 for lines above 170 cm⁻¹, and mostly by up to 0.4 for those from 90 to 150, and none under 90 was compared. For a line near 90 cm⁻¹ that pressure softens fast, they were −5.9 and −4.4.", "Polar modes are taken at their transverse frequencies.", "The remaining notes are on the crystal's structure and ground state.", "r²SCAN can choose the wrong magnetic order, or give one to a crystal that really has none."], "caution": "The crystal's structure or ground state is in some doubt; see the notes after the results.", "structure": {"cell": {"a": 10.268, "b": 3.762, "c": 12.494}, "sites": [["Ga", "4c", 0.2344, 0.25, 0.2066], ["Cr", "4c", 0.4032, 0.25, 0.89], ["Se", "4c", 0.2655, 0.25, 0.3955], ["Se", "4c", 0.4091, 0.25, 0.6817], ["Se", "4c", 0.4271, 0.25, 0.0952]], "relaxed_in": "r²SCAN", "starting_structure": "a measured one from the Crystallography Open Database"}, "values": {"highest_mode_slope_cm-1_per_GPa": 5.3, "highest_mode_gruneisen_parameter": 0.63, "least_gruneisen_parameter_of_modes_from_50_cm-1": -0.3, "modes": [{"frequency_cm-1": 27, "symmetry": "Ag", "allowed_in": "Raman", "gruneisen_parameter": null, "slope_cm-1_per_GPa": null, "kinetic_energy_and_motion": "Se 62%, Ga 31%"}, {"frequency_cm-1": 44, "symmetry": "Au", "allowed_in": "neither Raman nor infrared", "gruneisen_parameter": null, "slope_cm-1_per_GPa": null, "kinetic_energy_and_motion": "Se 65%, Ga 18%, Cr 17%"}, {"frequency_cm-1": 47, "symmetry": "B1g", "allowed_in": "Raman", "gruneisen_parameter": null, "slope_cm-1_per_GPa": null, "kinetic_energy_and_motion": "Se 61%, Ga 31%"}, {"frequency_cm-1": 54, "symmetry": "B3g", "allowed_in": "Raman", "gruneisen_parameter": 0.7, "slope_cm-1_per_GPa": 1.0, "kinetic_energy_and_motion": "Se 55%, Ga 36%"}, {"frequency_cm-1": 60, "symmetry": "B1u", "allowed_in": "infrared", "gruneisen_parameter": 0.1, "slope_cm-1_per_GPa": 0.1, "kinetic_energy_and_motion": "Se 68%, Ga 25%"}, {"frequency_cm-1": 60, "symmetry": "B2g", "allowed_in": "Raman", "gruneisen_parameter": 1.2, "slope_cm-1_per_GPa": 2.0, "kinetic_energy_and_motion": "Se 61%, Ga 37%"}, {"frequency_cm-1": 60, "symmetry": "B3u", "allowed_in": "infrared", "gruneisen_parameter": 0.9, "slope_cm-1_per_GPa": 1.5, "kinetic_energy_and_motion": "Se 63%, Ga 27%"}, {"frequency_cm-1": 75, "symmetry": "Au", "allowed_in": "neither Raman nor infrared", "gruneisen_parameter": -0.2, "slope_cm-1_per_GPa": -0.4, "kinetic_energy_and_motion": "Se 61%, Ga 32%"}, {"frequency_cm-1": 77, "symmetry": "Ag", "allowed_in": "Raman", "gruneisen_parameter": 0.9, "slope_cm-1_per_GPa": 2.0, "kinetic_energy_and_motion": "Se 64%, Ga 26%"}, {"frequency_cm-1": 82, "symmetry": "B2g", "allowed_in": "Raman", "gruneisen_parameter": 0.6, "slope_cm-1_per_GPa": 1.5, "kinetic_energy_and_motion": "Se 75%, Cr 15%"}, {"frequency_cm-1": 83, "symmetry": "B1u", "allowed_in": "infrared", "gruneisen_parameter": 1.2, "slope_cm-1_per_GPa": 2.8, "kinetic_energy_and_motion": "Se 72%, Cr 16%"}, {"frequency_cm-1": 92, "symmetry": "B3u", "allowed_in": "infrared", "gruneisen_parameter": 0.4, "slope_cm-1_per_GPa": 1.0, "kinetic_energy_and_motion": "Se 77%"}, {"frequency_cm-1": 92, "symmetry": "B2u", "allowed_in": "infrared", "gruneisen_parameter": -0.3, "slope_cm-1_per_GPa": -0.7, "kinetic_energy_and_motion": "Se 59%, Ga 32%"}, {"frequency_cm-1": 94, "symmetry": "B3g", "allowed_in": "Raman", "gruneisen_parameter": 0.0, "slope_cm-1_per_GPa": 0.1, "kinetic_energy_and_motion": "Se 72%"}, {"frequency_cm-1": 99, "symmetry": "B1g", "allowed_in": "Raman", "gruneisen_parameter": 0.0, "slope_cm-1_per_GPa": -0.1, "kinetic_energy_and_motion": "Se 65%, Ga 21%"}, {"frequency_cm-1": 110, "symmetry": "Ag", "allowed_in": "Raman", "gruneisen_parameter": 0.8, "slope_cm-1_per_GPa": 2.4, "kinetic_energy_and_motion": "Se 80%"}, {"frequency_cm-1": 110, "symmetry": "B2g", "allowed_in": "Raman", "gruneisen_parameter": 1.2, "slope_cm-1_per_GPa": 3.9, "kinetic_energy_and_motion": "Se 77%"}, {"frequency_cm-1": 127, "symmetry": "B3u", "allowed_in": "infrared", "gruneisen_parameter": 0.8, "slope_cm-1_per_GPa": 2.7, "kinetic_energy_and_motion": "Se 75%, Ga 20%"}, {"frequency_cm-1": 138, "symmetry": "B1u", "allowed_in": "infrared", "gruneisen_parameter": 0.0, "slope_cm-1_per_GPa": 0.0, "kinetic_energy_and_motion": "Se 79%, Ga 21%"}, {"frequency_cm-1": 139, "symmetry": "B2g", "allowed_in": "Raman", "gruneisen_parameter": -0.1, "slope_cm-1_per_GPa": -0.4, "kinetic_energy_and_motion": "Se 76%, Ga 19%"}, {"frequency_cm-1": 140, "symmetry": "B2u", "allowed_in": "infrared", "gruneisen_parameter": 0.6, "slope_cm-1_per_GPa": 2.4, "kinetic_energy_and_motion": "Se 99%"}, {"frequency_cm-1": 143, "symmetry": "Au", "allowed_in": "neither Raman nor infrared", "gruneisen_parameter": 0.6, "slope_cm-1_per_GPa": 2.3, "kinetic_energy_and_motion": "Se 98%"}, {"frequency_cm-1": 144, "symmetry": "B1g", "allowed_in": "Raman", "gruneisen_parameter": 0.6, "slope_cm-1_per_GPa": 2.5, "kinetic_energy_and_motion": "Se 98%"}, {"frequency_cm-1": 144, "symmetry": "Ag", "allowed_in": "Raman", "gruneisen_parameter": 0.3, "slope_cm-1_per_GPa": 1.3, "kinetic_energy_and_motion": "Se 78%, Ga 19%"}, {"frequency_cm-1": 146, "symmetry": "B3g", "allowed_in": "Raman", "gruneisen_parameter": 0.6, "slope_cm-1_per_GPa": 2.4, "kinetic_energy_and_motion": "Se 98%"}, {"frequency_cm-1": 156, "symmetry": "B1u", "allowed_in": "infrared", "gruneisen_parameter": 0.7, "slope_cm-1_per_GPa": 3.2, "kinetic_energy_and_motion": "Se 88%"}, {"frequency_cm-1": 157, "symmetry": "Ag", "allowed_in": "Raman", "gruneisen_parameter": 0.5, "slope_cm-1_per_GPa": 2.4, "kinetic_energy_and_motion": "Se 86%"}, {"frequency_cm-1": 159, "symmetry": "B2g", "allowed_in": "Raman", "gruneisen_parameter": 0.8, "slope_cm-1_per_GPa": 3.7, "kinetic_energy_and_motion": "Se 97%"}, {"frequency_cm-1": 162, "symmetry": "B3u", "allowed_in": "infrared", "gruneisen_parameter": 0.5, "slope_cm-1_per_GPa": 2.2, "kinetic_energy_and_motion": "Se 90%"}, {"frequency_cm-1": 194, "symmetry": "B3u", "allowed_in": "infrared", "gruneisen_parameter": 0.68, "slope_cm-1_per_GPa": 3.8, "kinetic_energy_and_motion": "Se 92%"}, {"frequency_cm-1": 195, "symmetry": "B1u", "allowed_in": "infrared", "gruneisen_parameter": 0.72, "slope_cm-1_per_GPa": 4.0, "kinetic_energy_and_motion": "Se 90%"}, {"frequency_cm-1": 203, "symmetry": "Ag", "allowed_in": "Raman", "gruneisen_parameter": 0.48, "slope_cm-1_per_GPa": 2.8, "kinetic_energy_and_motion": "Se 88%"}, {"frequency_cm-1": 212, "symmetry": "B2g", "allowed_in": "Raman", "gruneisen_parameter": 0.72, "slope_cm-1_per_GPa": 4.4, "kinetic_energy_and_motion": "Se 93%"}, {"frequency_cm-1": 218, "symmetry": "B2g", "allowed_in": "Raman", "gruneisen_parameter": 0.74, "slope_cm-1_per_GPa": 4.7, "kinetic_energy_and_motion": "Cr 61%, Se 23%, Ga 16%"}, {"frequency_cm-1": 220, "symmetry": "Ag", "allowed_in": "Raman", "gruneisen_parameter": 1.05, "slope_cm-1_per_GPa": 6.7, "kinetic_energy_and_motion": "Cr 54%, Se 33%"}, {"frequency_cm-1": 231, "symmetry": "B3u", "allowed_in": "infrared", "gruneisen_parameter": 0.67, "slope_cm-1_per_GPa": 4.5, "kinetic_energy_and_motion": "Cr 37%, Ga 33%, Se 29%"}, {"frequency_cm-1": 231, "symmetry": "Au", "allowed_in": "neither Raman nor infrared", "gruneisen_parameter": 0.63, "slope_cm-1_per_GPa": 4.2, "kinetic_energy_and_motion": "Se 48%, Ga 48%; stretches Ga–Se"}, {"frequency_cm-1": 231, "symmetry": "B1g", "allowed_in": "Raman", "gruneisen_parameter": 0.71, "slope_cm-1_per_GPa": 4.7, "kinetic_energy_and_motion": "Se 50%, Ga 42%; stretches Ga–Se"}, {"frequency_cm-1": 231, "symmetry": "B2u", "allowed_in": "infrared", "gruneisen_parameter": 0.67, "slope_cm-1_per_GPa": 4.4, "kinetic_energy_and_motion": "Se 51%, Ga 46%; stretches Ga–Se"}, {"frequency_cm-1": 231, "symmetry": "B3g", "allowed_in": "Raman", "gruneisen_parameter": 0.63, "slope_cm-1_per_GPa": 4.2, "kinetic_energy_and_motion": "Se 48%, Ga 48%; stretches Ga–Se"}, {"frequency_cm-1": 235, "symmetry": "B1u", "allowed_in": "infrared", "gruneisen_parameter": 0.84, "slope_cm-1_per_GPa": 5.7, "kinetic_energy_and_motion": "Se 37%, Cr 35%, Ga 28%; stretches Ga–Se"}, {"frequency_cm-1": 239, "symmetry": "B3g", "allowed_in": "Raman", "gruneisen_parameter": 0.81, "slope_cm-1_per_GPa": 5.6, "kinetic_energy_and_motion": "Cr 73%, Se 26%"}, {"frequency_cm-1": 240, "symmetry": "B1g", "allowed_in": "Raman", "gruneisen_parameter": 0.74, "slope_cm-1_per_GPa": 5.1, "kinetic_energy_and_motion": "Cr 69%, Se 25%"}, {"frequency_cm-1": 249, "symmetry": "B2u", "allowed_in": "infrared", "gruneisen_parameter": 0.73, "slope_cm-1_per_GPa": 5.2, "kinetic_energy_and_motion": "Cr 73%, Se 25%"}, {"frequency_cm-1": 249, "symmetry": "Au", "allowed_in": "neither Raman nor infrared", "gruneisen_parameter": 0.75, "slope_cm-1_per_GPa": 5.4, "kinetic_energy_and_motion": "Cr 72%, Se 27%"}, {"frequency_cm-1": 251, "symmetry": "B1u", "allowed_in": "infrared", "gruneisen_parameter": 0.68, "slope_cm-1_per_GPa": 4.9, "kinetic_energy_and_motion": "Cr 39%, Se 34%, Ga 27%; stretches Ga–Se"}, {"frequency_cm-1": 253, "symmetry": "B3u", "allowed_in": "infrared", "gruneisen_parameter": 0.63, "slope_cm-1_per_GPa": 4.6, "kinetic_energy_and_motion": "Se 45%, Ga 30%, Cr 26%; stretches Ga–Se"}, {"frequency_cm-1": 258, "symmetry": "Ag", "allowed_in": "Raman", "gruneisen_parameter": 0.85, "slope_cm-1_per_GPa": 6.3, "kinetic_energy_and_motion": "Se 48%, Cr 35%, Ga 17%; stretches Ga–Se"}, {"frequency_cm-1": 267, "symmetry": "B2g", "allowed_in": "Raman", "gruneisen_parameter": 0.51, "slope_cm-1_per_GPa": 3.9, "kinetic_energy_and_motion": "Cr 70%, Se 20%"}, {"frequency_cm-1": 275, "symmetry": "B3u", "allowed_in": "infrared", "gruneisen_parameter": 0.78, "slope_cm-1_per_GPa": 6.2, "kinetic_energy_and_motion": "Cr 44%, Ga 29%, Se 26%; stretches Ga–Se"}, {"frequency_cm-1": 276, "symmetry": "Ag", "allowed_in": "Raman", "gruneisen_parameter": 0.63, "slope_cm-1_per_GPa": 5.0, "kinetic_energy_and_motion": "Se 39%, Ga 34%, Cr 27%; stretches Ga–Se"}, {"frequency_cm-1": 279, "symmetry": "Ag", "allowed_in": "Raman", "gruneisen_parameter": 0.61, "slope_cm-1_per_GPa": 4.9, "kinetic_energy_and_motion": "Cr 40%, Ga 38%, Se 22%; stretches Ga–Se"}, {"frequency_cm-1": 280, "symmetry": "B1u", "allowed_in": "infrared", "gruneisen_parameter": 0.68, "slope_cm-1_per_GPa": 5.5, "kinetic_energy_and_motion": "Ga 37%, Cr 34%, Se 28%; stretches Ga–Se"}, {"frequency_cm-1": 281, "symmetry": "B2g", "allowed_in": "Raman", "gruneisen_parameter": 0.82, "slope_cm-1_per_GPa": 6.7, "kinetic_energy_and_motion": "Ga 53%, Se 39%; stretches Ga–Se"}, {"frequency_cm-1": 288, "symmetry": "B2g", "allowed_in": "Raman", "gruneisen_parameter": 0.56, "slope_cm-1_per_GPa": 4.6, "kinetic_energy_and_motion": "Se 38%, Ga 38%, Cr 24%; stretches Ga–Se"}, {"frequency_cm-1": 292, "symmetry": "B1u", "allowed_in": "infrared", "gruneisen_parameter": 0.57, "slope_cm-1_per_GPa": 4.8, "kinetic_energy_and_motion": "Cr 40%, Se 38%, Ga 22%; stretches Ga–Se"}, {"frequency_cm-1": 293, "symmetry": "B3u", "allowed_in": "infrared", "gruneisen_parameter": 0.63, "slope_cm-1_per_GPa": 5.3, "kinetic_energy_and_motion": "Cr 41%, Se 36%, Ga 23%; stretches Ga–Se"}], "bulk_modulus_GPa": 35, "percent_change_of_axes_for_1_percent_of_volume": {"a": 0.47, "b": 0.2, "c": 0.33}}, "ground_state": {"method": "r²SCAN", "program": "dft", "energy_above_hull_meV_per_atom": 0, "magnetic_order": "antiferromagnetic"}, "notes_on_the_results": {"notes": ["A separate calculation of its harmonic spectrum, by frozen waves, found no imaginary mode at its own wavevectors.", "The remaining notes are on the crystal's structure and ground state.", "Without a U, the gap in r²SCAN of a compound with moments on an open d shell can be several times too narrow."]}, "run_times": {"this_property": ["r²SCAN relaxation in a fixed cell, 8 runs (20 atoms, 84 k-points, spin-polarised): from 39 s (2 steps) to 95 s (5 steps) on 16 vCPUs (AMD EPYC), summing to 8.8 min.", "r²SCAN finite-difference Γ-point phonons with their ground state, 4 runs (20 atoms, spin-polarised): from 16 min (60 k-points) to 47 min (180 k-points) on 16 vCPUs (AMD EPYC), summing to 2.6 h.", "Together these used 43 vCPU-hours."]}}